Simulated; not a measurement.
{"formula": "La3Zn3Ge2SbO14", "space_group": "P321", "property": "thermal expansion", "method": {"name": "harmonic phonons by finite displacements in r²SCAN", "program": "Our DFT code for the forces and phonopy 4.13 for the interpolation, with our own scripts for the force constants and sums", "known_error": "In our tests of r²SCAN, 11 of 136 crystals with a measured structure had an imaginary mode, and in 7 crystals whose lowest mode was at 20i to 73i cm⁻¹, VASP's lay within 9 cm⁻¹ of it."}, "notes": ["The values leave out spin–orbit coupling.", "The remaining notes are on the crystal's structure and ground state.", "The gap in r²SCAN is typically 20 to 30% too narrow, by our tests."], "caution": "Some of these results are doubtful; see the notes after them.", "structure": {"cell": {"a": 8.328, "c": 5.238}, "sites": [["La", "3e", 0.4213, 0, 0], ["Zn", "3f", 0.7633, 0, 0.5], ["Ge", "2d", "1/3", "2/3", 0.5502], ["Sb", "1a", 0, 0, 0], ["O", "2d", "1/3", "2/3", 0.2169], ["O", "6g", 0.0837, 0.2238, 0.2192], ["O", "6g", 0.1516, 0.6811, 0.6994]], "relaxed_in": "r²SCAN", "starting_structure": "a measured one from the Crystallography Open Database"}, "values": {"mean_linear_expansion_at_300_K_1e-6_per_K": null}, "ground_state": {"method": "r²SCAN", "program": "our DFT code", "energy_above_hull_meV_per_atom": 3, "magnetic_order": "none"}, "notes_on_the_results": {"notes": ["No expansion was calculated, since the quasi-harmonic approximation needs every phonon to be real.", "There are imaginary modes at 1 of the 4 wavevectors that were calculated. The lowest calculated mode is 57i cm⁻¹ at Γ. It has 72% of its kinetic energy on O and 24% on La. O moves furthest. So the crystal would distort at 0 K, unless zero-point motion prevents it. Heat can make such a structure stable, which harmonic phonons can't show.", "The remaining notes are on the crystal's structure and ground state.", "The crystal's relaxation began in space group C2 with 23 atoms in the primitive cell, and ended within 0.03 Å of the higher symmetry of space group P321."]}, "run_times": {"this_property": ["Our DFT code, r²SCAN single point (23 atoms, 72 k-points): 36 s on 4 vCPUs (AMD EPYC).", "Our DFT code, r²SCAN single point, 112 runs: from 13 s (23 atoms, 72 k-points) to 2.1 min (46 atoms, 36 k-points) on 16 vCPUs, summing to 79 min.", "Our DFT code, r²SCAN DFPT permittivity and Born charges with their ground state (23 atoms, 32 k-points, further k-points of its own for the field's response): 31 s on 16 vCPUs (AMD EPYC).", "phonopy, phonon spectrum and thermal properties from given force constants (23 atoms): 7 s on 4 vCPUs (AMD EPYC).", "phonopy, phonon density of states from given force constants (23 atoms): 4 s on 4 vCPUs (AMD EPYC).", "Together these used 21 vCPU-hours."]}}